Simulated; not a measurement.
{"formula": "Hf2FeRu", "space_group": "P4/mmm", "property": "magnetic ground state among collinear orders", "method": {"name": "r²SCAN", "program": "dft", "known_error": "On metals of V to Ni other than oxides and halides in our tests, it told rightly whether a magnet has a net moment or is an antiferromagnet in 82 of 96, made strong magnets' net moments 14% too large on average, and gave moments to 13 of 22 that have no magnetic order. Its competing phases and elements may have used any of our builds. Put on one zero, their energies agreed within 0.13 meV per atom in nine of ten, but about one magnetic run in fifty ended in another state."}, "notes": ["The moments are spins alone, and a site's is that within a sphere whose radius is about 0.4 of its atom's shortest bond.", "The values with spin–orbit coupling rest on a further run, with no atom moved and the spins started along c. All the others leave it out.", "r²SCAN puts the magnetic metals Cr, Fe and Co too low in energy beside many of their compounds, so one that has been made can seem unstable, most of all where that element is among its competing phases.", "Plain r²SCAN's moments in the antiferromagnetic metals that we tested were about right where the measured ones are large, but 1 to 2 μB too high where those are about 2 μB or less. Plain r²SCAN also gives moments, small or large, to many metals that have no magnetic order."], "caution": "Some of these results are doubtful; see the notes after them.", "values": {"magnetic_order": "antiferromagnetic", "kind_of_order_is_decided_in_this_method": true, "net_moment_μB_per_formula_unit": 0.0, "site_moments_μB": {"Hf": [0.14, -0.14], "Fe": [1.1, -1.1]}, "with_spin_orbit": {"sizes_of_spin_moments_μB": {"Fe": 1.13}}, "without_it_on_the_same_k_points": {"sizes_of_spin_moments_μB": {"Fe": 1.14}}, "list_of_orders": [{"order": "the ground state's order (spins opposed in none of the Fe–Fe pairs at 3.19 Å, all at 6.35 Å and none at 6.38 Å)", "energy_meV_per_magnetic_atom": -9.6}, {"order": "parallel spins on Fe", "energy_meV_per_magnetic_atom": 0}, {"order": "spins opposed in half of the Fe–Fe pairs at 3.19 Å, all at 6.35 Å and none at 6.38 Å (0.9 μB on Fe)", "energy_meV_per_magnetic_atom": 7.7}, {"order": "spins opposed in half of the Fe–Fe pairs at 3.19 Å, none at 6.35 Å and none at 6.38 Å (0.8 μB on Fe)", "energy_meV_per_magnetic_atom": 12.8}]}, "structure": {"cell": {"a": 3.195, "c": 6.343}, "sites": [["Hf", "2g", 0, 0, 0.2433], ["Fe", "1c", 0.5, 0.5, 0], ["Ru", "1d", 0.5, 0.5, 0.5]], "relaxed_in": "r²SCAN", "starting_structure": "a calculated one from the Alexandria database"}, "ground_state": {"method": "r²SCAN", "program": "dft", "energy_above_hull_meV_per_atom": 34}, "notes_on_the_results": {"notes": ["By their coarse meshes of k-points, the list's energies can be several meV off.", "Spins are parallel out to 4.52 Å, and opposed in all of the Fe–Fe pairs at 6.34 Å and in none at 6.39 Å. The spins form alternating (001) layers, 6.3 Å apart.", "This is the lowest state found from 11 collinear starts. The list's distances and energies, per Fe, are from rougher runs with fewer k-points, on the structure relaxed from parallel spins. With the two compared states relaxed and with the full k-points, this state lies 10.3 meV per Fe below parallel spins. The list leaves out the state without moments, which lies at +44."]}}